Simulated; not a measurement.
{"formula": "Y4GeBiSe2", "space_group": "P2/m", "property": "relaxed structure and formation energy", "method": {"name": "r²SCAN+rVV10", "program": "dft"}, "notes": ["A learned potential took the relaxation's first steps, and DFT finished it. No distortion of lower symmetry was looked for, except any that an order of spins or orbitals brings, so the crystal may be unstable against one.", "The values with spin–orbit coupling rest on a further run, with no atom moved. All the others leave it out.", "The hull is built from a list of measured and predicted phases of these elements, in the same method. Most of those were relaxed by a learned potential and then loosely by DFT, which in a few left the potential's cell as it was.", "In our tests the cohesive energies of 22 transition metals missed by 0.4 eV per atom on average, and a compound carries its elements' errors in proportion.", "Without spin–orbit coupling, which lowers free atoms of Tl, Pb, Bi and Po, the cohesive energy is too high.", "The states at the Fermi level are averaged over about 0.1 eV.", "A label such as Y1 counts that element's sites, in the structure's order.", "The formation energy is relative to hcp Y (ferromagnetic in r²SCAN+rVV10, unlike the real metal; the moments lower that metal by about 40 meV per Y atom), diamond Ge, rhombohedral Bi and trigonal Se.", "Our list of phases has no other structure of this formula, so none was compared."], "values": {"formation_energy_eV_per_atom": -1.609, "energy_above_hull_meV_per_atom": 58, "cohesive_energy_eV_per_atom": 5.28, "band_gap_eV": 0.0, "states_at_fermi_level_per_eV_per_atom": 0.25, "unenhanced_sommerfeld_coefficient_mJ_per_K2_per_mol_of_atoms": 0.58, "density_g_per_cm3": 6.32, "volume_Å3_per_atom": 26.13, "magnetic_order": "none", "formation_energy_with_spin_orbit_eV_per_atom": -1.605, "band_gap_with_spin_orbit_eV": 0.0, "states_at_fermi_level_with_spin_orbit_per_eV_per_atom": 0.25, "dimensions_of_bonding": 3, "is_polar": false, "nearest_neighbours_Å": {"Y–Ge": 2.88, "Y–Se": 2.91, "Y–Bi": 3.02}, "neighbours": {"Y1": "1 Ge at 2.88 Å, 3 Se (2 at 2.91 and 1 at 3.06 Å) and 2 Bi at 3.02 Å", "Y2": "2 Ge at 2.90 Å, 3 Se (1 at 2.92 and 2 at 3.04 Å) and 1 Bi at 3.03 Å", "Ge": "6 Y (2 at 2.88 and 4 at 2.90 Å) [octahedron]", "Bi": "6 Y (4 at 3.02 and 2 at 3.03 Å) [octahedron, angles 86 to 94°]", "Se1": "6 Y (4 at 2.91 and 2 at 2.92 Å) [SeY₆ octahedron]", "Se2": "6 Y (4 at 3.04 and 2 at 3.06 Å) [SeY₆ octahedron]"}, "lowest_mixture_of_other_formulas": [{"formula": "Y3GeSe2", "space_group": "Immm", "share_of_atoms": 0.75, "formation_energy_eV_per_atom": -1.843, "structure_is_from": "OQMD"}, {"formula": "YBi", "space_group": "Fm-3m", "share_of_atoms": 0.25, "formation_energy_eV_per_atom": -1.141, "structure_is_from": "the Materials Project"}], "energy_above_that_mixture_meV_per_atom": 58}, "structure": {"cell": {"a": 7.218, "b": 4.194, "c": 7.326, "beta": 109.55}, "sites": [["Y", "2m", 0.2515, 0, 0.767], ["Y", "2n", 0.243, 0.5, 0.2342], ["Ge", "1a", 0, 0, 0], ["Bi", "1f", 0, 0.5, 0.5], ["Se", "1e", 0.5, 0.5, 0], ["Se", "1g", 0.5, 0, 0.5]], "relaxed_in": "r²SCAN+rVV10", "before_relaxation": {"source": "a calculated one from the Alexandria database", "space_group": "P2/m", "cell": {"a": 7.271, "b": 4.219, "c": 7.373, "beta": 109.46}, "sites": [["Y", "2m", 0.2529, 0, 0.768], ["Y", "2n", 0.2434, 0.5, 0.2339], ["Ge", "1a", 0, 0, 0], ["Bi", "1f", 0, 0.5, 0.5], ["Se", "1e", 0.5, 0.5, 0], ["Se", "1g", 0.5, 0, 0.5]]}}, "notes_on_the_results": {"notes": ["Through its 3 Se, each Y shares edges with 3 Y, and corners with 9 Y (Y–Se–Y 87 to 180°). That count leaves out Ge and Bi.", "No lower state came from starting with parallel spins."], "on_the_method": {"known_error": "On compounds with a large volume per atom in our tests, it missed measured formation enthalpies by 0.06 eV per atom and volumes by 1.7% on average. Its competing phases and elements may have used any of our builds. Put on one zero, their energies agreed within 0.13 meV per atom in nine of ten, but about one magnetic run in fifty ended in another state."}}, "run_times": {"relaxation_and_ground_state": ["The learned potential PET-MAD, first guess at the structure, which DFT may not use (8 atoms): 15 s on 4 vCPUs (AMD EPYC).", "r²SCAN+rVV10 single point, 2 runs (8 atoms): 10 s (144 k-points, light settings) and 12 s (48 k-points, spin-polarised) on 4 vCPUs (AMD EPYC).", "r²SCAN+rVV10 single point, 3 runs (8 atoms): from 6 s (144 k-points, spin-polarised, light settings) to 11 s (420 k-points) on 16 vCPUs (AMD EPYC), summing to 25 s.", "r²SCAN+rVV10 relaxation (8 atoms, 200 k-points, 5 steps): 12 s on 16 vCPUs (AMD EPYC).", "r²SCAN+rVV10 single point with band energies (8 atoms, 240 k-points, bands at 299 k-points): 14 s on 16 vCPUs (AMD EPYC).", "r²SCAN+rVV10 single point with density of states (8 atoms, 96 k-points, 768-point k-mesh for the density of states): 11 s on 16 vCPUs (AMD EPYC).", "r²SCAN+rVV10+SOC single point with density of states (8 atoms, 96 k-points, 768-point k-mesh for the density of states): 34 s on 16 vCPUs (AMD EPYC).", "Together these used 28 vCPU-minutes."]}}